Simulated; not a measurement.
{"formula": "TiOCl", "space_group": "Pmmn", "property": "a calculation that gave no result", "of": "relaxed structure and ground state", "method": {"name": "AM05", "program": "VASP 6.6.1", "in_general": "The crystal is relaxed with density functional theory in VASP, a plane-wave PAW code, using AM05, a GGA functional, with spin. DFT starts from a learned potential's guess (PET-MAD or PET-OMat) where that lies near the starting structure, and from the starting structure too where the guess goes far. A few collinear magnetic orders are tried wherever a moment survives, and the relaxation keeps the starting symmetry unless such an order lowers it. All this is at 0 K, for perfectly ordered crystals, without zero-point energy, spin–orbit coupling, a Hubbard U or long-range dispersion forces. VASP gives the energies, forces and stresses, and our own optimiser moves the atoms and the cell, with the stress corrected for the finite cutoff."}, "notes": ["Its times may leave out other runs that it had begun."], "structure": {"relaxed_in": null, "starting_structure": "a measured one from the Crystallography Open Database", "before_relaxation": {"space_group": "Pmmn", "origin_choice": 2, "cell": {"a": 3.361, "b": 3.786, "c": 8.045}, "sites": [["Ti", "2a", 0.25, 0.25, 0.1193], ["O", "2b", 0.25, 0.75, 0.0554], ["Cl", "2b", 0.25, 0.75, 0.668]]}}, "notes_on_the_results": {"notes": ["The electrons did not reach self-consistency."]}, "run_times": {"this_calculation": ["VASP, AM05 single point, 10 runs (light settings): from 30 s (6 atoms, 48 k-points, spin-polarised) to 32 min (12 atoms, 50 k-points, spin-polarised) on 16 vCPUs, summing to 2.3 h.", "The learned potential PET-OMat, finite-difference Hessian to precondition DFT's relaxation, 8 runs (6 atoms): 11 to 16 s each on 4 vCPUs (Intel Xeon), summing to 1.8 min.", "VASP, AM05 relaxation, 6 runs (6 atoms): from 5.6 min (210 k-points, 11 steps) to 30 min (140 k-points, 6 steps) on 16 vCPUs, summing to 2.2 h.", "VASP, AM05 relaxation, with its SCF unconverged, 4 runs (6 atoms): from 4.4 min (48 k-points) to 49 min (324 k-points) on 16 vCPUs, summing to 77 min.", "VASP, check of an input that wasn't run, unfinished, 2 runs: 1 s each on 16 vCPUs (Intel Xeon).", "Together these used 91 vCPU-hours."]}}